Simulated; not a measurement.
{"formula": "PuTeCl", "space_group": "P2_1/m", "property": "altermagnetism and spin splitting", "method": {"name": "r²SCAN+rVV10", "program": "dft", "known_error": "Its classing of a given order agreed with a second analysis for all 137 antiferromagnets in our tests, so it is as sure as the calculated order and structure."}, "notes": ["These values belong to the calculated collinear order, which may well not be the real one, and another order would have others.", "The values leave out spin–orbit coupling.", "The remaining notes are on the crystal's structure and ground state.", "A partly filled 5f shell has several states in r²SCAN, and a calculation can end in one that is up to 0.1 eV per atom above the lowest, with another gap and another ranking of the magnetic orders.", "The moments on plutonium are the spins alone, without the orbital moment, which opposes the spin and is usually as large or larger. The real moments on plutonium, and their order, may be quite different, or they may vanish. With five 5f electrons plutonium's real moment is about 1 μB at most, and with six it is zero, so a larger spin here doesn't mean a larger real moment.", "r²SCAN puts the filled 5f levels of plutonium too high and the empty ones too low, so the real gap may be much wider than r²SCAN's.", "r²SCAN+rVV10 can choose the wrong magnetic order, or give one to a crystal that really has none."], "caution": "The crystal's structure or ground state is in some doubt; see the notes after the results.", "values": {"is_altermagnet": false, "largest_spin_moment_within_a_sphere_μB": 4.82}, "structure": {"cell": {"a": 6.126, "b": 4.535, "c": 7.426, "beta": 109.89}, "sites": [["Pu", "2e", 0.1692, 0.25, 0.294], ["Te", "2e", 0.7108, 0.25, 0.392], ["Cl", "2e", 0.792, 0.25, 0.9243]], "relaxed_in": "r²SCAN+rVV10", "starting_structure": "a calculated one from the Alexandria database"}, "ground_state": {"method": "r²SCAN+rVV10", "program": "dft", "energy_above_hull_meV_per_atom": 49, "magnetic_order": "antiferromagnetic"}, "notes_on_the_results": {"notes": ["In the calculated order, spins are opposed in all of the Pu–Pu pairs at 4.53 Å and in half at 4.73 Å. The real crystal's pattern can be another.", "It isn't an altermagnet, since a translation takes one spin's atoms to the other's, which makes the two spins' bands the same at every k-point. None of the orders that were searched is one.", "The remaining notes are on the crystal's structure and ground state.", "The crystal's relaxation moved far from the starting structure.", "The crystal's strongest bonds, judged by their lengths, formed layers before its relaxation, and now form a three-dimensional network.", "The crystal lies 49 meV per atom above another structure of this formula, one built by analogy in space group P4/nmm.", "In its magnetic order, a distortion strains the crystal by up to 2.5% and shifts atoms by up to 0.05 Å, which is averaged out in the structure that is given."]}}